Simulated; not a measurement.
{"formula": "ScZrRhCu", "space_group": "F-43m", "property": "Bader charges", "method": {"name": "r²SCAN, with Bader's analysis of the density", "program": "our DFT code", "known_error": "In our tests on over 100 crystals, our DFT code's and VASP's mean charges of an element differed by 0.01 e in the median, and by about 0.3 e at most, in perchlorates, where our DFT code's match a calculation with all the electrons."}, "notes": ["A Bader charge is not an oxidation state: in a salt it's usually smaller, and in an alloy it also counts how the atoms share the space.", "Our own script averages the atoms' charges, and gives any maximum of the density on a bond between two like atoms of a non-metal or metalloid to those atoms.", "Electrons between the atoms, as in an electride, count as an atom's unless the density has a maximum there."], "structure": {"cell": {"a": 6.503}, "sites": [["Sc", "4a", 0, 0, 0], ["Zr", "4b", 0.5, 0.5, 0.5], ["Rh", "4c", 0.25, 0.25, 0.25], ["Cu", "4d", 0.75, 0.75, 0.75]], "relaxed_in": "r²SCAN", "starting_structure": "a calculated one from the Alexandria database"}, "values": {"mean_charges_e": {"Sc": 1.56, "Zr": 1.48, "Rh": -2.0, "Cu": -1.04}, "mean_basin_volumes_Å3": {"Sc": 10.7, "Zr": 14.6, "Rh": 25.2, "Cu": 18.4}}, "ground_state": {"method": "r²SCAN", "program": "our DFT code", "energy_above_hull_meV_per_atom": 58, "magnetic_order": "none"}, "run_times": {"this_property": ["Our DFT code, r²SCAN single point with Bader charges (4 atoms, 15×15×15 k-mesh): 12 s on 4 vCPUs (AMD EPYC)."]}}